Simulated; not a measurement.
{"formula": "NiP2O7", "space_group": "P-1", "property": "Bader charges", "method": {"name": "r²SCAN+U (U = 2.4 eV on Ni), with Bader's analysis of the density", "program": "our DFT code", "known_error": "In our tests on over 100 crystals, our DFT code's and VASP's mean charges of an element differed by 0.01 e in the median, and by about 0.3 e at most, in perchlorates, where our DFT code's match a calculation with all the electrons."}, "notes": ["Sites are numbered by element in the order of the structure's list, and are given only where an element's atoms differ by 0.05 e or more.", "A Bader charge is not an oxidation state: in a salt it's usually smaller, and in an alloy it also counts how the atoms share the space.", "Our own script averages the atoms' charges, and gives any maximum of the density on a bond between two like atoms of a non-metal or metalloid to those atoms.", "The remaining notes are on the crystal's structure and ground state.", "In a compound of low-spin Fe, Co or Ni without moments, the gap in r²SCAN+U can be too wide as well as too narrow."], "caution": "The crystal's structure or ground state is in some doubt; see the notes after the results.", "structure": {"cell": {"a": 4.6, "b": 6.652, "c": 7.599, "alpha": 91.2, "beta": 92.84, "gamma": 105.18}, "sites": [["Ni", "1a", 0, 0, 0], ["Ni", "1h", 0.5, 0.5, 0.5], ["P", "2i", 0.0246, 0.6388, 0.2623], ["P", "2i", 0.3908, 0.7565, 0.8115], ["O", "2i", 0.1414, 0.329, 0.5755], ["O", "2i", 0.143, 0.8339, 0.1584], ["O", "2i", 0.197, 0.532, 0.8659], ["O", "2i", 0.1949, 0.9094, 0.8152], ["O", "2i", 0.3036, 0.5589, 0.2987], ["O", "2i", 0.3443, 0.2116, 0.0535], ["O", "2i", 0.4555, 0.74, 0.6163]], "relaxed_in": "r²SCAN+U (U = 2.4 eV on Ni)", "starting_structure": "a calculated one from the Open Quantum Materials Database"}, "values": {"mean_charges_e": {"Ni": 1.7, "P": 3.87, "O": -1.35}, "charges_of_unlike_sites_e": {"O1": -1.32, "O2": -1.32, "O3": -1.58, "O4": -1.3, "O5": -1.31, "O6": -1.33, "O7": -1.29}, "mean_basin_volumes_Å3": {"Ni": 6.5, "P": 2.8, "O": 13.9}}, "ground_state": {"method": "r²SCAN+U", "program": "our DFT code", "energy_above_hull_meV_per_atom": 178, "magnetic_order": "none", "kind_of_order_is_decided_in_this_method": false}, "notes_on_the_results": {"notes": ["The basins leave out 2% of the cell, where the density is under 0.001 electrons per bohr³.", "The remaining notes are on the crystal's structure and ground state.", "A rougher run with a net moment of 2 μB held in the primitive cell lay 101 meV per atom lower, so a state with moments probably lies lower."]}, "run_times": {"this_property": ["Our DFT code, r²SCAN+U single point with Bader charges (20 atoms, 180 k-points): 19 s on 16 vCPUs (AMD EPYC)."]}}